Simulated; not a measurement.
{"formula": "Mn2HfF8", "space_group": "C2/m", "property": "magnetocrystalline anisotropy and orbital moments", "method": {"name": "r²SCAN with spin–orbit coupling, in the projected form, by second variation", "program": "dft", "known_error": "On insulators with first-row d³ or high-spin d⁵ ions in our tests, it missed the measured anisotropy by up to 0.35 meV per magnetic atom. On eight of those in the DFT code, second variation missed by up to 0.13 meV, which was half of that crystal's measured value, and gave the wrong sign for one with a tiny anisotropy. r²SCAN has no unique form for spins that can tilt. On 60 random magnets with small cells, in the DFT code but with older PAW data and coarser k-meshes, the spin–orbit part in its multicollinear form, which we trust less, differed from the projected form's by a median of 21%, and had the other sign for 6. In the projected form, second variation came within 10% of self-consistent runs for 56 of the 58 of those that had both."}, "notes": ["The anisotropy is for 0 K, and includes the dipolar energy.", "An element's sites are numbered as they come in the structure.", "The remaining notes are on the crystal's structure and ground state.", "In our tests on five chlorides and bromides, the gap in r²SCAN with a U was up to 1.5 eV too narrow. We have tested no fluoride, whose gap may be several eV too narrow.", "r²SCAN+U can choose the wrong magnetic order, or give one to a crystal that really has none."], "caution": "Some of these results are doubtful; see the notes after them.", "structure": {"cell": {"a": 9.346, "b": 7.128, "c": 4.425, "beta": 102}, "sites": [["Mn", "4i", 0.3639, 0, 0.6828], ["Hf", "2a", 0, 0, 0], ["F", "4i", 0.1466, 0, 0.7327], ["F", "4i", 0.406, 0, 0.2218], ["F", "8j", 0.1205, 0.2043, 0.2432]], "relaxed_in": "r²SCAN+U (U = 1.7 eV on Mn)", "starting_structure": "a calculated one from the Alexandria database"}, "values": {"anisotropy_constant_MJ_per_m3": 0.082, "anisotropy_energy_meV_per_magnetic_atom": 0.037, "easy_axis": "[1 0 −0.80]", "hard_axis": "[0.26 0 1]", "direction_is_clear_of_the_known_error": false}, "ground_state": {"method": "r²SCAN+U", "program": "dft", "energy_above_hull_meV_per_atom": 45, "magnetic_order": "antiferromagnetic"}, "notes_on_the_results": {"notes": ["In the calculated order, spins are parallel out to 3.29 Å, and opposed in all of the Mn–Mn pairs at 3.37 Å and in all at 4.29 Å. The real crystal's pattern can be another.", "Spin–orbit coupling is added to the collinear state by second variation. In r²SCAN the spin moments within atomic spheres are Mn ±4.23, F2 ±0.05 μB. This calculation leaves out the U, so its moments and gap differ from the ground state's. Without spin–orbit coupling, and on a rough k-mesh, the gap is about 4.0 eV.", "The easiest direction comes out as [1 0 −0.80]. Spins along b cost 0.0369 meV per magnetic atom more, and along [0.26 0 1], the hardest, 0.1201. The barrier between the first two is K = 0.082 MJ/m³. K is less than semilocal functionals usually miss by in an insulator, so which direction is easier isn't settled.", "In meV per magnetic atom, the energy along b less that along [1 0 −0.80] is made of −0.018 from spin–orbit coupling in second variation and +0.055 from the dipolar fields between the atoms (without a sample's shape). Half the change in each element's spin–orbit energy is Mn −0.008, Hf −0.007, F −0.003. That splits what two elements cause together equally between them, and would add up to the first part if second order were exact.", "Orbital moments projected on orthogonalised (Löwdin) atomic orbitals are all under 0.002 μB.", "The dipolar part is summed over the spin density of the run without spin–orbit coupling. It leaves out each atom's field on itself, taking an atom to be all the points that lie nearest to it. With touching spheres as the atoms, it would be +0.049 meV per magnetic atom, in place of +0.055.", "In its projected form, r²SCAN sees the spin density only along the direction that is being tested, so a tilt of the spins away from that direction has no exchange field.", "The finest k-mesh has 288 points, with a smearing of 0.05 eV. The directions are compared by their free energies at that smearing. The PAW data and the cutoff, of 627 eV, are the defaults of the DFT code."]}, "run_times": {"this_property": ["r²SCAN single point (22 atoms, 36 k-points, spin-polarised): 19 s on 4 vCPUs (Intel Xeon).", "NumPy and SciPy, dipolar sum over the spin density: 18 s on 4 vCPUs (Intel Xeon).", "r²SCAN single point with force-theorem magnetic anisotropy, continued from the converged state, 2 runs (22 atoms, 36 k-points, spin-polarised): 69 s and 3.4 min (288-point k-mesh for the non-self-consistent bands) on 4 vCPUs (Intel Xeon).", "Together these used 21 vCPU-minutes."]}}